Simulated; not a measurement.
{"formula": "Mg3NbFe8", "space_group": "R3m", "property": "electric field gradients and quadrupole couplings", "method": {"name": "r²SCAN", "program": "dft", "known_error": "In our tests on 74 crystals, none a known magnet or with a U, 83 quadrupole couplings lay typically 10% from the measured ones, but small ones can be far off, and in four salts with nearly degenerate d orbitals Fe's Mössbauer splittings were mostly 1.6 to 3 times too large."}, "notes": ["The gradients are for atoms at rest. Vzz is the tensor's principal value of largest size. A coupling is the size of eQVzz/h, for the isotope's tabulated quadrupole moment Q (Stone, IAEA, INDC(NDS)-0833, 2021). A site's number counts its element's sites in the structure's order.", "The gradients are those of the magnetic state, whose order, uneven filling of the orbitals or slight distortion can give a site a gradient or an asymmetry that the structure's symmetry forbids. Where it makes a site's atoms differ, the largest is given. An NQR line leaves out the hyperfine field of that order, which would split it.", "The remaining notes are on the crystal's structure and ground state.", "r²SCAN puts the magnetic metals Cr, Fe and Co too low in energy beside many of their compounds, so one that has been made can seem unstable, most of all where that element is among its competing phases.", "r²SCAN can give a metal moments that are too large, or that the real one lacks, and can choose the wrong order."], "caution": "Some of these results are doubtful; see the notes after them.", "values": {"sites": {"Mg1": {"Vzz_1e21_V_per_m2": 0.23, "asymmetry": 0.0, "isotope": "25Mg", "quadrupole_coupling_size_MHz": 1.13, "highest_NQR_line_MHz": 0.339}, "Mg2": {"Vzz_1e21_V_per_m2": 0.18, "asymmetry": 0.0, "isotope": "25Mg", "quadrupole_coupling_size_MHz": 0.873, "highest_NQR_line_MHz": 0.262}, "Mg3": {"Vzz_1e21_V_per_m2": -0.32, "asymmetry": 0.0, "isotope": "25Mg", "quadrupole_coupling_size_MHz": 1.54, "highest_NQR_line_MHz": 0.463}, "Nb": {"Vzz_1e21_V_per_m2": -0.24, "asymmetry": 0.0, "Vzz_axis": "along c (towards a neighbouring Mg)", "isotope": "93Nb", "quadrupole_coupling_size_MHz": 1.84, "highest_NQR_line_MHz": 0.307}, "Fe1": {"Vzz_1e21_V_per_m2": -9.58, "asymmetry": 0.0}, "Fe2": {"Vzz_1e21_V_per_m2": -9.08, "asymmetry": 0.0}, "Fe3": {"Vzz_1e21_V_per_m2": -8.6, "asymmetry": 0.19}, "Fe4": {"Vzz_1e21_V_per_m2": -9.33, "asymmetry": 0.19}}}, "structure": {"cell": {"a": 4.92, "c": 24.078}, "sites": [["Mg", "3a", 0, 0, 0], ["Mg", "3a", 0, 0, 0.1249], ["Mg", "3a", 0, 0, 0.4989], ["Nb", "3a", 0, 0, 0.6237], ["Fe", "3a", 0, 0, 0.3117], ["Fe", "3a", 0, 0, 0.8124], ["Fe", "9b", 0.166, 0.834, 0.8962], ["Fe", "9b", 0.1672, 0.8328, 0.3942]], "relaxed_in": "r²SCAN", "starting_structure": "a calculated one from the Alexandria database"}, "ground_state": {"method": "r²SCAN", "program": "dft", "energy_above_hull_meV_per_atom": 106, "magnetic_order": "ferrimagnetic"}, "notes_on_the_results": {"notes": ["At Nb, a coarser mesh of k-points changes the gradient by 7%.", "By Löwdin's projections, Nb's d orbitals hold 4.57 electrons, and dxy + dx²−y² − (dxz + dyz)/2 − dz² is 0.00, with z along the axis of Vzz. These counts move charge from anions to cations, so they compare only between sites with like neighbours, and to about 0.03 electron. A positive imbalance makes Vzz more positive, but uneven p orbitals, which aren't counted, often outweigh it.", "At Mg1, Mg2, Mg3, Fe1, Fe2, Fe3 and Fe4, a coarser mesh of k-points may change the gradient by up to a quarter, or by 0.04 × 10²¹ V/m² where it is small."]}, "run_times": {"this_property": ["r²SCAN single point with electric field gradients, 2 runs (12 atoms, spin-polarised): 39 s (500 k-points) and 79 s (1,323 k-points) on 16 vCPUs (AMD EPYC).", "r²SCAN single point (12 atoms, 512 k-points, spin-polarised): 38 s on 16 vCPUs (AMD EPYC).", "Together these used 42 vCPU-minutes."]}}